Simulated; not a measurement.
{"formula": "PdV2Se2S4", "space_group": "C2/m", "property": "Bader charges", "method": {"name": "r²SCAN+rVV10, with Bader's analysis of the density", "program": "our DFT code", "known_error": "In our tests on over 100 crystals, our DFT code's and VASP's mean charges of an element differed by 0.01 e in the median, and by about 0.3 e at most, in perchlorates, where our DFT code's match a calculation with all the electrons."}, "notes": ["A Bader charge is not an oxidation state: in a salt it's usually smaller, and in an alloy it also counts how the atoms share the space.", "Our own script averages the atoms' charges, and gives any maximum of the density on a bond between two like atoms of a non-metal or metalloid to those atoms.", "Electrons between the atoms, as in an electride, count as an atom's unless the density has a maximum there."], "values": {"mean_charges_e": {"Pd": 0.22, "V": 1.52, "Se": -0.38, "S": -0.62}, "mean_basin_volumes_Å3": {"Pd": 17.0, "V": 8.6, "Se": 23.9, "S": 21.0}}, "structure": {"cell": {"a": 12.115, "b": 3.119, "c": 9.656, "beta": 114.44}, "sites": [["Pd", "2a", 0, 0, 0], ["V", "4i", 0.322, 0, 0.7046], ["Se", "4i", 0.0054, 0, 0.2563], ["S", "4i", 0.2096, 0, 0.1325], ["S", "4i", 0.3255, 0, 0.4505]], "relaxed_in": "r²SCAN+rVV10", "starting_structure": "a calculated one from the Open Quantum Materials Database"}, "ground_state": {"method": "r²SCAN+rVV10", "program": "our DFT code", "energy_above_hull_meV_per_atom": 97, "magnetic_order": "none"}, "run_times": {"this_property": ["Our DFT code, r²SCAN+rVV10 single point with Bader charges (9 atoms, 576 k-points): 19 s on 16 vCPUs (AMD EPYC)."]}}